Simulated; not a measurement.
{"formula": "Y10OsAl3", "space_group": "P6_3/mmc", "property": "Mössbauer parameters", "of": {"nucleus": "189Os"}, "method": {"name": "r²SCAN", "program": "dft", "known_error": "These runs use's own PAW data, which differ from the ground state's."}, "notes": ["The parameters are for atoms at rest. Velocities are for the γ ray of 36.2 keV. The coupling is eQVzz, for the ground level's tabulated quadrupole moment Q of +860 mb (Stone, IAEA, INDC(NDS)-0833, 2021).", "The isomer shift is against a source of ¹⁸⁹Ir, from the density at the nucleus by a straight line that is fitted to the measured shifts of 5 sites. So few sites, none of them in an alloy, make the known error itself unsure, and three of them are complex ions, which we calculated in salts of our own choice. We haven't compared this nucleus's calculated couplings with measured ones.", "Spin–orbit coupling is left out, which can move the gradients at and beside Os. In our tests it moved some heavy elements' by next to nothing, and Bi's in Bi₂Se₃ by over half."], "structure": {"cell": {"a": 9.602, "c": 9.666}, "sites": [["Y", "2a", 0, 0, 0], ["Y", "6h", 0.5394, 0.0788, 0.25], ["Y", "12k", 0.208, 0.416, 0.06], ["Os", "2c", "1/3", "2/3", 0.25], ["Al", "6h", 0.8882, 0.7764, 0.25]], "relaxed_in": "r²SCAN", "starting_structure": "a calculated one from the Materials Cloud three-dimensional crystals database, as copied in the data set Massive Atomic Diversity"}, "values": {"sites": {"Os": {"isomer_shift_mm_per_s": -2.54, "quadrupole_coupling_mm_per_s": 21.99, "Vzz_1e21_V_per_m2": 30.9, "asymmetry": 0, "Vzz_axis": "along c"}}}, "ground_state": {"method": "r²SCAN", "program": "dft", "energy_above_hull_meV_per_atom": 0, "magnetic_order": "none"}, "notes_on_the_results": {"notes": ["By Löwdin's projections in the DFT code, Os's d orbitals hold 7.30 electrons, and dxy + dx²−y² − (dxz + dyz)/2 − dz² is −0.06, with z along the axis of Vzz. These counts move charge from anions to cations, so they compare only between sites with like neighbours, and to about 0.03 electron. A positive imbalance makes Vzz more positive, but uneven p orbitals, which aren't counted, often outweigh it."]}, "run_times": {"this_property": ["r²SCAN single point with electric field gradients (28 atoms, 6×6×6 k-mesh): 84 s on 4 vCPUs (Intel Xeon).", "r²SCAN single point with electric field gradients on a coarser k-mesh as a check (28 atoms, 5×5×5 k-mesh): 45 s on 4 vCPUs (Intel Xeon).", "r²SCAN single point (28 atoms, 5×5×5 k-mesh): 20 s on 16 vCPUs (AMD EPYC).", "Together these used 14 vCPU-minutes."]}}